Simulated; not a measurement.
{"fragment": "Co(CO)3", "formula": "CoC3O3", "face": "Co(0001)", "about": "Part of a network of reactions for the thermal atomic layer deposition of Co on itself. The slab was cut from the crystal at rev-vdW-DF2's lattice (a = 2.478, c = 4.003 Å), and is 6.0 Å thick, with its lowest 50% of atoms held. It's a magnet in rev-vdW-DF2, with up to 1.7 μB on an atom, and the learned potentials that proposed its structures take no spin. In rev-vdW-DF2's tests of this slab with Cl, CO and an adatom, a finer k-mesh than the energies' moved an energy of adsorption by up to 0.02 eV (1.2%), a wider cell (where the site was the same) by 0.01 eV (0.7%), and more held layers by 0.02 eV (0.9%), where the percentages are of those energies' mean size. r²SCAN+rVV10 makes the clean slab a stronger magnet than rev-vdW-DF2 does (1.80 μB an atom against 1.67), and can stand apart on it: counted from CH₄ and H₂, it puts a C atom 0.67 eV higher, against at most 0.13 on the pure metals without spin.", "method": "Plane-wave PAW DFT. rev-vdW-DF2 made the structures and vibrations, from starts that learned potentials proposed, and r²SCAN+rVV10, optB88-vdW and RPBE are single points on those structures. optB88-vdW is close kin to rev-vdW-DF2, so their agreement shows little, and RPBE has no dispersion, so it binds large fragments too weakly. A star marks what is adsorbed. Each fragment is alone in its cell on a clean face, where a film that grows is crowded and rough. Energies are electronic, with no zero-point energy unless they say so. The slab is Co64, with its lowest 32 atoms held, in a cell of 0.85 nm² by 22.5 Å, with a dipole correction. Its k-mesh is 2×2 shifted for structures and 3×3 shifted for energies, which are extrapolated from a Gaussian smearing of 0.2 eV. Each energy had a search for lower electronic states. rev-vdW-DF2's also tested for a magnet, and the other methods have spin only where it found one. Free molecules and solids were relaxed in rev-vdW-DF2 too, in cells and meshes of their own, and each method has one cutoff for them and the slab. Atoms count as bonded within 1.22 times the sum of their covalent radii plus 0.1 Å, and hollows of different stacking aren't told apart. Wavenumbers are with the slab held still, so by the reduced mass the stretch of a bond to one of its atoms is too low, by up to about half where that atom is much the lighter.", "search": "The learned potential PET-MAD relaxed 112 starts, which were made by docking it at random sites. It then tried 96 changes to the lowest. Another learned potential relaxed 144 more starts. DFT relaxed 5 of the proposed structures.", "known_errors": ["Against 9 binding energies of H, O and small molecules on Ru, Rh and Ir, derived from measurements, the mean absolute error was 0.33 eV (29% of the mean size) in rev-vdW-DF2, 0.49 (43%) in r²SCAN+rVV10, 0.33 (29%) in optB88-vdW and 0.29 (25%) in RPBE. In rev-vdW-DF2, all of them were too strong. RPBE's error is mostly that of NH₃ and two alkanes, which it binds too weakly or not at all. In rev-vdW-DF2, 7 differences between them of over 0.2 eV (0.61 on average) were 25% off, and 100% had the right sign. So rev-vdW-DF2 missed our pass mark (0.2 eV and 25%, with differences under 50% off and 85% right in sign). Trends between faces are barely tested. No measured case had a halogen, a precursor or a large ligand, or was on Mo or a compound.", "In all 26 whole reactions that were checked against tabulated enthalpies (of metal halides, carbonyls and RuO₄), all four methods put the way from the gaseous precursor to the film too far uphill, by a mean 1.6 to 1.9 eV a molecule (47% to 57% of the mean size). Their spread doesn't show this error, and how it's shared among the steps is unknown.", "A random 75 early fragments were searched again, about three times as hard and from another seed. In rev-vdW-DF2 that found a state over 0.1 eV lower (3% of a mean formation energy) in 6 of them, by at most 0.8 eV. The larger ones among them had had about 50 to 65 starts on PET-MAD, where later ones have 112."], "first_starts_that_became_something_else_on_PET-MAD": {"Co(CO)2* + CO*": 1}, "formation_energy_eV": {"reaction": "Co(solid) + 3 CH4(g) + 3 H2O(g) → Co(CO)3* + 9 H2(g)", "rev-vdW-DF2": 3.96, "r²SCAN+rVV10": 4.83, "optB88-vdW": 3.79, "RPBE": 5.65, "range": "1.86 eV, 41% of their mean size (1.04 eV without RPBE)", "signs": "agree"}, "in_rev-vdW-DF2": {"bonded": "Co to 3 Co; C to 3 Co (×2); C to 1 Co", "bonds_to_the_slab_Å": {"Co1–Co(s)": [2.36, 2.39, 2.45], "C2–Co(s)": [1.92, 1.96, 1.96], "C4–Co(s)": [1.87, 1.93, 2.0], "C6–Co(s)": [1.83]}, "own_bonds_Å": {"Co1–O3": 2.19, "C2–O3": 1.23, "Co1–O5": 2.03, "C4–O5": 1.24, "Co1–C6": 1.91, "C6–O7": 1.18}, "bader_charge_e": -1.05, "bader_charges_e": {"Co1": 0.67, "C2": 0.44, "O3": -1.07, "C4": 0.38, "O5": -1.07, "C6": 0.66, "O7": -1.07}, "work_function_eV": {"clean": 5.21, "with_it": 5.64}, "d_band_centre_of_the_bonded_atoms_when_clean_eV": -1.39, "moment_of_the_cell_μB": {"clean": 106.89, "with_it": 104.82}, "largest_move_of_a_slab_atom_Å": 0.16, "wavenumbers_cm-1": "33 88 103 118 144 161 189 215 252 262 283 288 328 372 381 383 390 408 1456 1523 1790", "poses_and_their_eV_above_it_on_the_structures_mesh": [["Co to 3 Co; C to 3 Co (×3); O to 1 Co", 0.0], ["Co to 3 Co; C to 3 Co (×2); C to 1 Co", 0.0], ["Co to 3 Co; C to 3 Co (×3)", 0.01], ["Co to 3 Co; C to 3 Co (×3)", 0.06]], "structure_Å": "Co1 0.00 0.00 1.92; C2 0.16 2.52 1.35; O3 0.14 2.11 2.50; C4 -2.29 -0.27 1.31; O5 -1.95 -0.05 2.49; C6 1.72 -0.83 1.97; O7 2.34 -1.05 2.95; Co(s) -1.06 -0.93 -0.01; Co(s) 1.44 -0.91 0.16; Co(s) 0.19 1.24 -0.08; Co(s) -1.05 3.38 0.08; Co(s) 1.39 3.39 0.09; Co(s) -2.33 1.26 0.02; Co(s) -3.55 -0.91 0.09"}, "notes_on_the_results": {"doubts": ["It has a ligand that touches its Co only by another atom than the usual C, which is 2.59 Å away.", "It has a ligand that touches its Co only by another atom than the usual C, which is 2.38 Å away."]}, "run_times": ["a search for a fragment's poses with the learned potential PET-MAD (71 atoms): 670 s on 16 vCPUs (AMD EPYC).", "relaxations with a learned potential, and not DFT (71 atoms): 34 s on one shared H100.", "rev-vdW-DF2 relaxation of a slab, 6 runs (64 to 71 atoms): 82 to 621 s each on 16 vCPUs (AMD EPYC, Intel Xeon).", "rev-vdW-DF2 single point on a slab, with a search for lower electronic states, 4 runs (64 to 71 atoms): 138 to 294 s each on 16 vCPUs (AMD EPYC, Intel Xeon).", "r²SCAN+rVV10 single point on a slab, with a search for lower electronic states, 2 runs (64 to 71 atoms): 241 to 579 s each on 16 vCPUs (AMD EPYC, Intel Xeon).", "optB88-vdW single point on a slab, with a search for lower electronic states, 2 runs (64 to 71 atoms): 277 to 296 s each on 16 vCPUs (Intel Xeon).", "RPBE single point on a slab, with a search for lower electronic states, 2 runs (64 to 71 atoms): 124 to 178 s each on 16 vCPUs (AMD EPYC).", "rev-vdW-DF2 force constants of an adsorbate by finite differences in the DFT code, 2 runs (71 atoms): 627 to 1,004 s each on 16 vCPUs (AMD EPYC, Intel Xeon)."]}